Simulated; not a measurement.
{"material": "amorphous Zr₅₄La₂₆Al₂₀ oxide", "family": "optical oxide films and glasses", "design": {"base": "Zr", "second": "Al", "second_percent": 20, "third": "La", "third_percent": 26, "fourth": null, "fourth_percent": 0}, "nominal_atomic_percent": {"Al": 7.22, "La": 9.39, "O": 63.9, "Zr": 19.49}, "method": "The learned potential PET-MAD-S 1.6 cooled 6 melts of about 97 atoms (starting temperature 3700 to 4300 K) at 82 to 94 K/ps, with its pressure corrected to DFT's, to 45% of their starting temperature, and then to 300 K in a few ps. r²SCAN+rVV10 then relaxed each glass's atoms and volume at 0 K. Springs kept the hot anions from pairing. So fast a quench leaves more disorder than a real glass has, and the composition may really crystallise or unmix. VASP then calculated the cells in r²SCAN+rVV10 at one k-point, without spin. A cell counts as relaxed if no force is over 0.15 eV/Å. A learned potential proposes how the ions follow a strain or a field, and directions in which it slides are pinned. That can leave one cell's modulus a fifth too high. The moduli are Voigt's averages, an upper bound. Neighbours are counted within 1.32 times the cation's usual distance to its three nearest anions, and their means are over the cations. The mean bond length averages each kind of bond's median. The formation energy is from the elements' crystals and molecules, whose runs had their own cutoff and k-meshes, with no correction. The electrons' responses are plain r²SCAN's. The spectrum is of independent electrons on a finer mesh, with the empty bands raised by HSE06's shift. Tauc's line is fitted where α is 30,000 to 200,000 per cm, and no gap is given where it ends well below the cells' lowest transitions. The index is at 633 nm, from ε∞ in a finite field, with that spectrum's dispersion.", "check_against_measurements": {"summary": "Against measurements on dense films and bulk glasses of oxides and oxynitrides, this method's mean error, and its root-mean-square error in a change, were: density 1% low and 5% (45 cases); Young's modulus 18% low and 21% (29 cases); index 1% high and 3% (34 cases); dielectric constant κ 3% low and 37% (76 cases); Tauc gap 13% low and 23% (31 cases, and 1 with no value). Over amorphous materials of all sorts, they were 1% high and 2% for 50 bond lengths, and 1% high and 13% for 53 coordination numbers. No formation energy or thermal conductivity was compared.", "properties": {"density": {"bar": "met", "least_change_taken_as_resolved": "12%"}, "Young's modulus": {"bar": "missed, with an error in a change of 21% (23% among films), against a bar of 11% and 64% for predicting no change", "least_change_taken_as_resolved": "26%"}, "refractive index": {"bar": "missed, with an error in a change of 4.1% among films, against a bar of 3.5% and 19% for predicting no change", "least_change_taken_as_resolved": "7%"}, "dielectric constant κ": {"bar": "missed, with an error in a change of 37% (45% among films), against a bar of 15% and 90% for predicting no change", "least_change_taken_as_resolved": "57%"}, "Tauc gap": {"bar": "missed, with an error in a change of 23%, against a bar of 9% and 39% for predicting no change", "least_change_taken_as_resolved": "26%"}, "mean bond length": {"bar": "missed, with an error in a change of 2.7% among films, against a bar of 2% and 22% for predicting no change", "least_change_taken_as_resolved": "4%"}, "mean coordination number": {"bar": "missed, with an error in a change of 13% (15% among films), against a bar of 10% and 69% for predicting no change", "least_change_taken_as_resolved": "17%"}}}, "known_limit": "In the comparison with measurements, five of nine films with much La or Zr had a calculated κ of 1.6 to 1.8 times the measured one, though two of LaLuO₃ had a third too little. So a rise in κ that comes from adding either may not be real.", "density_g_per_cm3": {"mean": 5.344, "standard_error": 0.05, "cells": 6}, "youngs_modulus_gpa": {"mean": 115.682, "standard_error": 2.986, "cells": 6}, "refractive_index": {"mean": 2.061, "standard_error": 0.012, "cells": 4}, "static_dielectric_constant": {"mean": 21.424, "standard_error": 0.68, "cells": 4}, "tauc_gap_ev": {"mean": 5.365, "standard_error": 0.057, "cells": 4}, "mean_coordination": {"mean": 6.2, "standard_error": 0.079, "cells": 6}, "mean_bond_length_angstrom": {"mean": 2.197, "standard_error": 0.006, "cells": 6}, "formation_energy_ev_per_atom": {"mean": -3.623, "standard_error": 0.005, "cells": 6}, "reuss_lower_bound_on_youngs_modulus_gpa": 103.427, "neighbours": {"Al": {"O": {"number": 4.405, "median_distance_angstrom": 1.784}}, "La": {"O": {"number": 7.426, "median_distance_angstrom": 2.521}}, "O": {"Al": {"number": 0.497, "median_distance_angstrom": 1.784}, "La": {"number": 1.078, "median_distance_angstrom": 2.521}, "Zr": {"number": 1.925, "median_distance_angstrom": 2.123}}, "Zr": {"O": {"number": 6.281, "median_distance_angstrom": 2.123}}}, "spectrum": {"note": "Near and below the gap it includes the defect states that so fast a quench leaves.", "photon_energy_ev": [4.4, 4.9, 5.4, 5.9, 6.4, 6.9, 7.4, 7.9, 8.4], "epsilon_2": [0.0, 0.0, 0.043, 0.548, 1.896, 3.55, 4.707, 5.016, 4.968]}, "notes_on_the_results": {"remarks": ["HSE06's highest filled and lowest empty levels at Γ, which may be a defect's, lie 5.37, 5.13, 5.06, 5.61 eV apart in the cells. It puts the six levels on each side of the gap 1.15 eV further apart, on average, than r²SCAN does.", "Tauc's line is fitted to the cells' mean r²SCAN spectrum of independent electrons, raised by that much, where α is 30,000 to 200,000 cm⁻¹. α first reaches 10,000 cm⁻¹ at 5.55 eV and 100,000 cm⁻¹ at 6.05 eV.", "The cells' own indices are 2.048, 2.054, 2.097, 2.044, and those cells' mean density is 5.337 g/cm³."]}, "run_times": ["melt and quench on the learned potential PET-MAD-S 1.6 (with VASP's single points, to correct its pressure), 6 runs (97 atoms): 8,035 to 8,326 s each on 4 vCPUs (AMD EPYC).", "r²SCAN+rVV10 relaxation in VASP, 6 runs (97 atoms): 254 to 1,280 s each on 16 vCPUs (AMD EPYC, Intel Xeon).", "r²SCAN response to a field in VASP, 4 runs (97 atoms): 1,460 to 4,452 s each on 16 vCPUs (AMD EPYC, Intel Xeon).", "r²SCAN+rVV10 force constants in VASP, 4 runs (97 atoms): 611 to 1,697 s each on 16 vCPUs (AMD EPYC, Intel Xeon).", "r²SCAN+rVV10 elastic constants in VASP, 6 runs (97 atoms): 1,027 to 2,046 s each on 16 vCPUs (AMD EPYC, Intel Xeon).", "HSE06 levels in VASP, 4 runs (97 atoms): 192 to 453 s each on 16 vCPUs (AMD EPYC, Intel Xeon).", "r²SCAN optical spectrum in VASP, 4 runs (97 atoms): 702 to 1,482 s each on 16 vCPUs (AMD EPYC)."]}